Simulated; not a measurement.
{"formula": "InSiSe3", "space_group": "P-31m", "property": "point defect", "of": {"defect": "P on Se's site"}, "method": {"name": "r²SCAN+rVV10 supercell at one k-point, searched from several starting structures in PBEsol, corrected for its size, and set against HSE06's band edges", "program": "VASP 6.6.1, with our DFT code for the band edges and the permittivity, and pydefect 0.10.1 for the correction", "known_error": "Twenty-four acceptors' levels were 0.26 eV from measured ones on average, and mostly too deep, and localised holes were up to 0.8 eV too deep; formation energies were 0.5 eV off for Schottky and Frenkel pairs, nearly all in halides, and a like calculation of neutral oxygen vacancies was 0.8 eV off."}, "notes": ["Charges from +1 to −1 were calculated, in a supercell of 60 atoms whose images lie 11.3 Å apart. There, at one mean-value k-point, away from Γ, VASP relaxed nine defect structures with PBEsol, and then, with r²SCAN+rVV10, the best at each charge that the defect held. A relaxation stops, often at its first step in the second functional, once it is predicted to gain under 4 meV more in the first or 8 meV in the second, and that gain is counted. One that runs out of steps may have up to 50 meV left. The size correction (after Kumagai and Oba) uses a static permittivity of 6.4 to 16.7 by axis.", "The remaining notes are on the crystal's structure and ground state.", "The gap in r²SCAN+rVV10 is typically 20 to 30% too narrow, by our tests."], "caution": "Some of these results are doubtful; see the notes after them.", "structure": {"cell": {"a": 6.519, "c": 6.788}, "sites": [["In", "2c", "1/3", "2/3", 0], ["Si", "2e", 0, 0, 0.1677], ["Se", "6k", 0.3362, 0, 0.2608]], "relaxed_in": "r²SCAN+rVV10", "starting_structure": "a calculated one, made by putting other elements into a structure from the Materials Project or the Crystallography Open Database and relaxing it with the learned potential PET-OMat"}, "values": {"host_band_gap_eV": 1.64, "stable_charges": [1, 0, -1], "transition_levels": [{"charges": "+1/0", "above_valence_band_eV": null, "below_conduction_band_eV": null}, {"charges": "0/-1", "above_valence_band_eV": 0.64, "below_conduction_band_eV": 1.0, "kind": "hole localised at the defect"}], "formation_energy_with_fermi_level_at_valence_band_top_eV": {"+1": 1.3, "0": 1.43, "-1": 2.07}, "formation_energy_with_fermi_level_in_mid_gap_eV": 1.25, "growth_for_these_energies": {"favours_the_defect": "most", "chemical_potentials_from_elements_at_0_K_eV": {"P": -0.08, "Se": -0.7}, "in_equilibrium_with": ["solid InP from the Materials Project", "solid SiP₂ from the Materials Project"]}, "unpaired_electrons": {"+1": 0, "0": 1, "-1": 0}}, "ground_state": {"method": "r²SCAN+rVV10", "program": "our DFT code", "energy_above_hull_meV_per_atom": 0, "magnetic_order": "none"}, "notes_on_the_results": {"notes": ["Aligned by the mean electrostatic potential, HSE06's valence-band top lies 0.25 eV below r²SCAN+rVV10's, and its conduction-band bottom 0.14 eV above r²SCAN+rVV10's, whose gap is 1.25 eV with the supercell's settings. Unless it is said below, a deep level stays put while those edges move, so its depth changes by that edge's shift.", "The level (+1/0) isn't settled, since if the localised hole comes out too deep, it comes out too near the valence band. The crossing (+1/−1) doesn't depend on that, and lies 0.38 eV above the valence-band top. At the level (0/−1) the hole is localised on a single P (one with 2 In and 1 Si neighbours). Its energy is taken from the orbital that it empties, in the distorted cell with that orbital filled, since r²SCAN would spread it out, and moves with the valence-band top from r²SCAN to HSE06. In our tests holes that spread this far over their neighbours came out 0.2 to 0.3 eV too deep in a cell of the usual size.", "At a charge of −1, it has 1 Si at 2.21 Å and 2 In at 2.61 Å, where Se had 1 Si at 2.28 Å and 2 In at 2.80 Å. At a charge of +1, it has 1 Si at 2.40 Å, 1 Se at 2.44 Å and 1 In at 2.56 Å, where Se had 1 Si at 2.28 Å, and lies 1.2 Å off the site. At a charge of 0 the defect has the localised hole. 39% of its orbital is on one P, with 10% on one Se and 7% on one Si nearby. The P's bond to Si, of 2.21 Å, hardly changes, and its 2 bonds to In, of 2.61 Å, change by between −0.01 and +0.04 Å. The P moves 0.21 Å relative to those neighbours.", "The following capture's numbers are only for information, and aren't settled, since the carrier is loosely trapped, and in GaN such a one's emission came out 0.8 eV too low. At a charge of 0 the defect can capture an electron from the conduction-band bottom, which frees 1.00 eV. The atoms then move, by 3.2 amu^½ Å in mass-weighted distance, and give 0.38 eV to phonons, so the emission peaks at 0.61 eV. Of that relaxation, 0.11 eV is the correction for the cell's size, mostly for the ions' polarisation beyond it. The motion and its forces are only those within the cell. By the forces that set off that motion, the phonons' mean energy is 26 meV, and so the Huang–Rhys factor is 15. That makes the band 0.23 eV wide at half its height in the cold, and 0.34 eV at 300 K. The two states' parabolas cross 0.25 eV up, which is the classical barrier to capture without light. Any error in HSE06's gap passes into these energies.", "These numbers aren't settled, and are only for information. Counted from the valence-band top, the runs put the level (+1/0) at 0.13 eV.", "The charge 0 is stable by only 0.26 eV, which is within this method's error, so it may not be stable at all. Only the nearest neighbours are listed, so longer bonds may be left out."]}, "run_times": {"this_property": ["Our DFT code, r²SCAN single point, 2 runs (10 atoms): 7 s (4×4×4 k-mesh) and 15 s (192 k-points) on 4 vCPUs (Intel Xeon).", "Our DFT code, r²SCAN single point with band energies, 4 runs (10 atoms): from 7 s (4×4×4 k-mesh, bands at 15 k-points) to 13 s (4×4×4 k-mesh, bands at 55 k-points) on 4 vCPUs, summing to 40 s.", "Our DFT code, HSE06 single point with band energies (10 atoms, 4×4×4 k-mesh, bands at 3 k-points): 64 s on 16 vCPUs (AMD EPYC).", "Our DFT code, r²SCAN DFPT Γ-point phonons, permittivity and Born charges with their ground state (10 atoms, 4×4×4 k-mesh, 6×6×6 k-mesh for the density and further k-points of its own for the field's response): 80 s on 16 vCPUs (AMD EPYC).", "pydefect, finite-size charge corrections, 29 runs: 2 to 7 s each on 4 vCPUs (AMD EPYC), summing to 2.0 min.", "Its runs, timed or not, include those on the perfect crystal, and any on an element, but not those behind its hull of competing phases."]}}